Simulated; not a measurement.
{"formula": "Mg11Rh4In9", "space_group": "Cmmm", "property": "electric field gradients and quadrupole couplings", "method": {"name": "r²SCAN", "program": "dft", "known_error": "In our tests on 74 crystals, 83 quadrupole couplings of various elements lay typically 10% from the measured ones, and within 25% four times in five, though small ones can be far off."}, "notes": ["The gradients are for atoms at rest. Vzz is the tensor's principal value of largest size. A coupling is the size of eQVzz/h, for the isotope's tabulated quadrupole moment Q (Stone, IAEA, INDC(NDS)-0833, 2021). A site's number counts its element's sites in the structure's order.", "Spin–orbit coupling is left out, which can move the gradients at and beside In. In our tests it moved some heavy elements' by next to nothing, and Bi's in Bi₂Se₃ by over half."], "caution": "Some of these results are doubtful; see the notes after them.", "structure": {"cell": {"a": 13.771, "b": 20.528, "c": 3.388}, "sites": [["Mg", "2a", 0, 0, 0], ["Mg", "4g", 0.3118, 0, 0], ["Mg", "4i", 0, 0.1564, 0], ["Mg", "4i", 0, 0.3729, 0], ["Mg", "8p", 0.2522, 0.3298, 0], ["Rh", "8q", 0.1461, 0.4019, 0.5], ["In", "2c", 0.5, 0, 0.5], ["In", "8q", 0.1091, 0.2623, 0.5], ["In", "8q", 0.1496, 0.074, 0.5]], "relaxed_in": "r²SCAN", "starting_structure": "a calculated one from the Alexandria database"}, "values": {"sites": {"Mg1": {"Vzz_1e21_V_per_m2": -0.37, "asymmetry": 0.3, "isotope": "25Mg", "quadrupole_coupling_size_MHz": 1.8, "highest_NQR_line_MHz": 0.531}, "Mg2": {"Vzz_1e21_V_per_m2": 2.14, "asymmetry": 0.38, "isotope": "25Mg", "quadrupole_coupling_size_MHz": 10.3, "highest_NQR_line_MHz": 3.0}, "Mg3": {"Vzz_1e21_V_per_m2": 0.33, "asymmetry": 0.15, "isotope": "25Mg", "quadrupole_coupling_size_MHz": 1.57, "highest_NQR_line_MHz": 0.469}, "Mg4": {"Vzz_1e21_V_per_m2": 2.07, "asymmetry": 0.43, "isotope": "25Mg", "quadrupole_coupling_size_MHz": 9.95, "highest_NQR_line_MHz": 2.89}, "Mg5": {"Vzz_1e21_V_per_m2": 1.09, "asymmetry": 0.59, "isotope": "25Mg", "quadrupole_coupling_size_MHz": 5.23, "highest_NQR_line_MHz": 1.48}, "Rh": {"Vzz_1e21_V_per_m2": 1.36, "asymmetry": 0.14}, "In1": {"Vzz_1e21_V_per_m2": 26.8, "asymmetry": 0.01, "Vzz_axis": "along c", "isotope": "115In", "quadrupole_coupling_size_MHz": 500, "highest_NQR_line_MHz": 83.4}, "In2": {"Vzz_1e21_V_per_m2": -7.62, "asymmetry": 0.93, "Vzz_axis": "at 12° to its shortest bond (to Rh)", "isotope": "115In", "quadrupole_coupling_size_MHz": 142, "highest_NQR_line_MHz": 22.0}, "In3": {"Vzz_1e21_V_per_m2": -9.92, "asymmetry": 0.42, "Vzz_axis": "towards a neighbouring Rh", "isotope": "115In", "quadrupole_coupling_size_MHz": 185, "highest_NQR_line_MHz": 30.4}}}, "ground_state": {"method": "r²SCAN", "program": "dft", "energy_above_hull_meV_per_atom": 34, "magnetic_order": "none"}, "notes_on_the_results": {"notes": ["By Löwdin's projections, In1's p orbital along the axis of Vzz holds 0.63 electrons, and the two across it 1.01 each on average; In2's p orbital along the axis of Vzz holds 1.02 electrons, and the two across it 0.87 each on average; In3's p orbital along the axis of Vzz holds 1.05 electrons, and the two across it 0.87 each on average. These counts move charge from anions to cations, so they compare only between sites with like neighbours, and to about 0.03 electron. In our tests such counts followed large changes of a gradient, but not always those of about 10%.", "At Mg1, Mg2, Mg3, Mg4, Mg5 and Rh, a coarser mesh of k-points may change the gradient by up to a quarter, or by 0.04 × 10²¹ V/m² where it is small.", "Where the asymmetry is near 1, Vzz's sign and axis say little."]}, "run_times": {"this_property": ["r²SCAN single point with electric field gradients, 2 runs (24 atoms): 26 s (192 k-points) and 37 s (480 k-points) on 16 vCPUs.", "r²SCAN single point (24 atoms, 192 k-points): 39 s on 16 vCPUs (Intel Xeon).", "Together these used 27 vCPU-minutes."]}}